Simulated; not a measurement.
{"formula": "SnGeS2", "space_group": "Pmn2_1", "property": "Pockels effect", "method": {"name": "r²SCAN perturbation theory for χ⁽²⁾, the Raman tensors and the Born charges, and r²SCAN+rVV10 finite displacements for the vibrations at Γ, in a clamped cell at 0 K and at low optical frequency", "program": "The DFT code, with our own scripts for combining those by Veithen, Gonze and Ghosez's formula", "known_error": "In our tests on three crystals whose gaps in r²SCAN are under 1.5 eV, CdSe's r was 0.9 times the measured one, GaAs's 1.4 times, and CuCl's had the wrong sign."}, "notes": ["r is in Voigt's notation, with x, y and z along a, b and c. Symmetry gives the entries that aren't listed, and all change sign in the inverted crystal.", "Each largest value is over all polarisations of the light and directions of the field. The field's sense, which isn't given, is the one that makes r positive, and its parts' signs follow that.", "A field E changes the refractive index n by −n³rE/2.", "A direction in square brackets is a lattice vector's.", "Where a cation has a lone pair, as Pb, Bi and Sn can, r²SCAN can greatly overstate the polar distortion, as it did in PbTiO₃ and Sn₂P₂S₆.", "The values leave out spin–orbit coupling."], "caution": "The crystal's structure or ground state is in some doubt; see the notes after the results.", "structure": {"cell": {"a": 3.787, "b": 10.806, "c": 4.441}, "sites": [["Sn", "2a", 0, 0.1382, 0], ["Ge", "2a", 0, 0.6217, 0.242], ["S", "2a", 0, 0.4054, 0.3924], ["S", "2a", 0, 0.8975, 0.8962]], "relaxed_in": "r²SCAN+rVV10", "starting_structure": "a calculated one from the Open Quantum Materials Database"}, "values": {"largest_r_pm_per_V": 2.69, "largest_n3r_pm_per_V": 108, "largest_n3r_over_the_permittivity_along_the_field_pm_per_V": 4.06, "of_the_largest_r": {"light_polarised": "along [101]", "field": "at θ = 71° from z and φ = 180° from x", "electrons_part_pm_per_V": 2.27, "ions_part_pm_per_V": 0.42, "clamped_permittivity_along_the_field": 27.1, "vibrations_that_give_most": [{"frequency_cm-1": 188, "part_pm_per_V": -1.67, "kinetic_energy": "76% on S and 15% on Sn"}, {"frequency_cm-1": 200, "part_pm_per_V": 1.21, "kinetic_energy": "77% on S and 19% on Ge"}, {"frequency_cm-1": 206, "part_pm_per_V": 0.78, "kinetic_energy": "74% on S and 25% on Sn"}]}, "of_the_largest_n3r_over_the_permittivity": {"light_polarised": "at θ = 38° from z and φ = 0° from x", "field": "at θ = 54° from z and φ = 180° from x", "refractive_index": 3.411, "r_pm_per_V": 2.61, "electrons_part_pm_per_V": 1.25, "ions_part_pm_per_V": 1.36, "clamped_permittivity_along_the_field": 25.5, "vibrations_that_give_most": [{"frequency_cm-1": 206, "part_pm_per_V": 1.46, "kinetic_energy": "74% on S and 25% on Sn"}, {"frequency_cm-1": 188, "part_pm_per_V": -1.39, "kinetic_energy": "76% on S and 15% on Sn"}]}, "r_pm_per_V": {"r51": -2.59, "r33": 2.02, "r13": -0.74, "r23": -0.45, "r42": -0.1}, "electrons_parts_pm_per_V": {"r51": -3.15, "r33": -1.66, "r13": -2.76, "r23": -0.29, "r42": -0.32}, "ions_parts_pm_per_V": {"r51": 0.56, "r33": 3.69, "r13": 2.01, "r23": -0.15, "r42": 0.22}, "refractive_indices_for_light_polarised": {"along a": 3.56, "along b": 3.48, "along c": 3.331}}, "ground_state": {"method": "r²SCAN+rVV10", "program": "dft", "energy_above_hull_meV_per_atom": 24, "magnetic_order": "none"}, "notes_on_the_results": {"notes": ["The electrons' response keeps r²SCAN's own gap, which is about 1.1 eV on its k-mesh, though a mesh can miss the band edges. The cell is clamped, as above its acoustic resonances, so the part that a piezoelectric strain adds is left out.", "The product n³r is largest for about the same light and field as r.", "The remaining notes are on the crystal's structure and ground state.", "At its size, the gap in r²SCAN+rVV10 is typically 20 to 40% too narrow, by our tests, and can be under half the real one."]}, "run_times": {"this_property": ["r²SCAN DFPT Raman tensors and χ⁽²⁾ with their ground state (8 atoms, 90 k-points, 840-point k-mesh for the density and further k-points of its own for the field's response): 4.8 min on 16 vCPUs (Intel Xeon).", "r²SCAN+rVV10 finite-difference Γ-point phonons with their ground state (8 atoms, 120 k-points): 1.7 min on 16 vCPUs (Intel Xeon).", "r²SCAN DFPT permittivity and Born charges with their ground state (8 atoms, 120 k-points, 576-point k-mesh for the density and further k-points of its own for the field's response): 74 s on 16 vCPUs (Intel Xeon).", "Together these used 2.1 vCPU-hours."]}}